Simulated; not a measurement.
{"formula": "Eu2Ir3Ga9", "space_group": "Cmcm", "property": "altermagnetism and spin splitting", "method": {"name": "r²SCAN", "program": "dft", "known_error": "Its classing of a given order agreed with a second analysis for all 137 antiferromagnets in our tests, so it is as sure as the calculated order and structure."}, "notes": ["The values leave out spin–orbit coupling.", "The remaining notes are on the crystal's structure and ground state.", "r²SCAN puts Eu's filled 4f levels too high, which narrows the gap of a compound of divalent Eu or closes it, and its volume can be 5% too small. It also binds trivalent Eu too weakly, by about 0.6 eV for each Eu atom beyond its usual error, in our test against measurement.", "r²SCAN can choose the wrong magnetic order in a metal."], "caution": "Some of these results are doubtful; see the notes after them.", "structure": {"cell": {"a": 13.029, "b": 7.568, "c": 9.688}, "sites": [["Eu", "8g", 0.1647, 0.1672, 0.25], ["Ir", "4a", 0, 0, 0], ["Ir", "8e", 0.3294, 0, 0], ["Ga", "4c", 0, 0.8701, 0.25], ["Ga", "8f", 0, 0.3358, 0.0608], ["Ga", "8g", 0.1033, 0.5611, 0.25], ["Ga", "16h", 0.1654, 0.1688, 0.574]], "relaxed_in": "r²SCAN", "starting_structure": "a calculated one from the Materials Project"}, "values": {"is_altermagnet": false, "largest_spin_moment_within_a_sphere_μB": 6.7, "best_other_order_less_best_altermagnet_meV_per_magnetic_atom": -0.2}, "ground_state": {"method": "r²SCAN", "program": "dft", "energy_above_hull_meV_per_atom": 0, "magnetic_order": "antiferromagnetic"}, "notes_on_the_results": {"notes": ["In the calculated order, spins are opposed in all of the Eu–Eu pairs at 4.29 Å and in all at 4.39 Å. The real crystal's pattern can be another.", "It isn't an altermagnet, since an inversion takes one spin's atoms to the other's, which makes the two spins' bands the same at every k-point. Of the orders that were searched, the best altermagnet lies within 4 meV per Eu of it, which is too close to rank. That compares the best order of each sort on the structure and k-points of the search's rougher runs, and so leaves out what each gains by relaxing. The two oppose about the same shares of the near pairs of spins, so a list of orders by those shares may show them as one."]}}